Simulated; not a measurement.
{"property": "migration barrier, by several methods", "host": "BN", "host_structure": "zinc-blende", "defect": "interstitial Mo", "charge": 2, "unpaired_electrons": 0, "definition": "The highest point of the lowest path that was found on which the guest can travel without end in at least one direction, counted from the defect's lowest form (a form is a relaxed local minimum), at a fixed charge and spin. As for diffusion in equilibrium, the path needn't pass through that form, though a guest that starts there has to get out of it first. The guest may take a host atom's site while that atom stays beside it (within 3.3 Å for the lowest form, unless the path has a lower one, and about 4.7 Å on the way, or 0.3 Å more in the larger cell). It leaves out the energy to form the defect, and any trapping at others. That path is r²SCAN's, for travel in all three dimensions. A rough first look in r²SCAN tried the charges +6, +5, +4, +3 and +2, and set aside +6 and +5, for which it had no lowest form that held its carriers. This one was taken as the lowest of the rest over part of the gap. It needn't be the stable one at a given Fermi level.", "in_every_method": "The structures are r²SCAN's, in fixed supercells on the host's r²SCAN lattice, and the other methods' values are at those. A method shares the doubts of those that it builds on. There is no zero-point, thermal or spin–orbit term, and the two functionals have no added dispersion term. The values are for supercells with no spin polarisation, and a state with opposite moments on two parts of the defect can be lower. A charged cell has a uniform background, and no correction, which would nearly cancel in a barrier.", "check_against_measurements": "Only the two functionals were set against measurements of anything like this defect. The search can miss a lower form or path, which no later method would mend, and a measured barrier can include trapping or be along a harder direction.", "methods": [{"method": "r²SCAN", "program": "dft", "how": "Plane-wave PAW DFT, on the host's r²SCAN lattice, with the supercell fixed and all atoms free. Forms were relaxed from many starts and joined by climbing-image elastic bands, in r²SCAN at 420 eV, in 128 sites with one mean-value k-point. The search then went on from its low forms and hops in 432 sites with the Γ point. In all it took 129 relaxations and 111 bands in r²SCAN. r²SCAN's barrier is from single points on the deciding structures, at 520 eV with one mean-value k-point. Those runs were made earlier, and aren't among the times below.", "known_error": "It missed 10 loosely measured barriers of interstitials, most in nitrides, by 0.43 eV on average (at worst 1.15 too low).", "barrier_eV": 1.78}, {"method": "HSE06", "program": "dft", "how": "r²SCAN's value, plus the change from r²SCAN to HSE06 in self-consistent single points, in 128 sites at 520 eV with one mean-value k-point.", "known_error": "With its own structures it did about as well as r²SCAN on those.", "barrier_eV": 1.77}, {"method": "RPA+ on r²SCAN's orbitals", "program": "dft", "how": "r²SCAN's value, plus the change from r²SCAN to exact exchange with random-phase correlation and a local short-range correction, evaluated once on r²SCAN's orbitals. That is for the whole cell of 128 sites at 500 eV, without the cores' correlation, at the one k-point (½, ½, 0).", "known_error": "It wasn't checked on this sort of defect, and was no nearer than r²SCAN to other guests' measured barriers. Another k-point moved its change by up to 0.24 eV in a test with a small gap, and by 0.03 or less in four others.", "barrier_eV": 1.72, "each_run_with_its_scf": ["13.4 minutes on 32 vCPUs, with 22 GiB", "16.6 minutes on 32 vCPUs, with 22 GiB"]}, {"method": "RPA+ on HSE06's orbitals", "program": "dft", "how": "HSE06's value, plus the change from HSE06 to exact exchange with random-phase correlation and a local short-range correction, evaluated once on HSE06's orbitals. That is for the whole cell of 128 sites at 500 eV, without the cores' correlation, at the one k-point (½, ½, 0).", "known_error": "It wasn't checked on this sort of defect, and was no nearer than r²SCAN to other guests' measured barriers. Other k-points moved its change by up to 0.05 eV in five hops in Si and Ge.", "barrier_eV": 1.73, "each_run_with_its_scf": ["19.0 minutes on 32 vCPUs, with 28 GiB", "18.3 minutes on 32 vCPUs, with 28 GiB"]}, {"method": "CCSD(T) embedded in RPA+", "program": "dft", "how": "The value in RPA+ on HSE06's orbitals, plus the change when coupled cluster with singles, doubles and perturbative triples replaces it for 52 electrons on and around 1 Mo, 8 B and 5 N, in the same cell and at the same k-point. It keeps about 8 to 11 virtual natural orbitals for each occupied one, with an MP2 correction for more. The rest of the crystal stays in RPA+.", "known_error": "It wasn't checked on this sort of defect, and was no nearer than r²SCAN to other guests' measured barriers. A larger region or more virtual orbitals moved it by up to 0.03 eV in five simple closed-shell hops.", "barrier_eV": 1.68, "each_run_with_its_scf_and_rpa": ["40.5 minutes on 32 vCPUs, with 28 GiB", "41.8 minutes on 32 vCPUs, with 28 GiB"]}], "warnings_in_those_runs": {"correlation_precision": "With these settings, the correlated method runs partly below double precision."}, "structures": {"about": "r²SCAN's places in the smaller cell, in Å, of the atoms near the change, at the minimum and then at the saddle, where like atoms are paired by nearness. The saddle needn't lie beside the minimum, so the arrows needn't show a single hop, and an atom's periodic image may be nearer to the guest than the place that is shown. A star marks CCSD(T)'s region.", "unit_cell_ang": [[3.61, 0.0, 0.0], [0.0, 3.61, 0.0], [0.0, 0.0, 3.61]], "supercell_ang": [[0.0, 7.219, 7.219], [7.219, 0.0, 7.219], [7.219, 7.219, 0.0]], "atoms": ["Mo* 0.00 0.00 0.00 → 0.33 -0.44 0.50", "B* 0.71 -1.30 1.30 → 0.39 -2.23 1.14", "N* -0.01 -0.17 1.95 → -0.40 0.30 2.02", "N* 1.80 -1.87 1.87 → 1.69 -1.81 1.70", "N* -0.01 -1.95 0.17 → -0.26 -2.16 -0.18", "B* -1.09 -0.89 2.70 → -1.13 -0.80 2.71", "B* 0.76 0.93 2.67 → 0.70 1.04 2.71", "B* -1.32 1.26 0.64 → -1.16 1.10 0.95", "N* -0.18 -3.59 1.78 → -0.15 -3.54 1.73", "B* 0.74 -2.73 2.73 → 0.76 -2.63 2.80", "B* -1.09 -2.70 0.88 → -1.28 -2.72 0.76", "N* 1.86 0.05 -0.05 → 1.86 0.26 -0.26", "B* -1.32 -0.64 -1.26 → -1.14 -0.76 -1.08", "B* 0.55 1.32 -1.32 → 0.81 1.09 -1.08", "N -0.24 0.19 -2.06 → -0.15 0.10 -1.92", "N -0.24 2.07 -0.19 → -0.16 1.91 -0.06", "N -2.11 0.18 -0.17 → -1.96 0.08 -0.05", "N -0.17 1.87 3.52 → -0.19 1.93 3.56", "N 1.67 -3.56 -0.06 → 1.67 -3.59 -0.12", "N -1.97 0.07 3.53 → -2.03 0.08 3.57", "B 2.60 -2.69 0.84 → 2.60 -2.67 0.78", "N -0.18 -1.78 3.59 → -0.17 -1.72 3.56", "B 0.76 -2.67 -0.93 → 0.75 -2.77 -1.08", "B 0.74 -4.46 0.84 → 0.77 -4.50 0.79", "N 1.67 0.06 3.56 → 1.62 0.08 3.53", "N -1.99 1.91 1.73 → -2.05 1.96 1.75", "B 2.60 -0.84 2.68 → 2.53 -0.79 2.62", "N -1.99 -1.73 1.73 → -2.02 -1.73 1.71", "N 1.60 1.86 1.70 → 1.62 1.88 1.72", "B -1.07 0.98 4.43 → -1.09 0.99 4.45", "B -2.87 0.96 2.63 → -2.91 0.99 2.65", "B -1.05 2.79 2.63 → -1.09 2.83 2.65", "B 0.74 -0.84 4.46 → 0.73 -0.80 4.46", "B 2.59 0.99 0.84 → 2.59 1.03 0.81", "B 2.58 -0.84 -0.99 → 2.59 -0.82 -1.03", "N 1.60 -1.70 -1.86 → 1.62 -1.73 -1.89", "B -2.91 -0.83 0.83 → -2.91 -0.83 0.83", "B 0.74 2.84 0.82 → 0.74 2.81 0.83", "N 1.66 -3.56 3.56 → 1.64 -3.53 3.55", "B 0.74 -0.82 -2.84 → 0.74 -0.83 -2.81", "N -1.97 -3.53 -0.07 → -2.06 -3.60 -0.10", "B -1.10 -4.44 2.62 → -1.11 -4.45 2.66", "N 3.45 -1.74 -0.07 → 3.45 -1.73 -0.10", "N 3.45 0.07 1.74 → 3.43 0.09 1.71", "N 1.67 1.94 -1.94 → 1.65 1.95 -1.94", "N -1.99 -1.73 -1.91 → -1.98 -1.72 -1.90"]}, "run_times": ["r²SCAN single point, in the DFT code, 2 runs (129 atoms): 8 s each on 16 vCPUs (AMD EPYC).", "HSE06 single point, in the DFT code, 2 runs (129 atoms): 28 to 34 s each on 16 vCPUs (AMD EPYC).", "RPA+ single point on r²SCAN's orbitals, in the DFT code, 2 runs (129 atoms): 804 to 1,000 s each on 32 vCPUs (AMD EPYC).", "RPA+ single point on HSE06's orbitals, in the DFT code, 2 runs (129 atoms): 1,098 to 1,142 s each on 32 vCPUs (AMD EPYC).", "CCSD(T) within RPA+ single point on HSE06's orbitals, in the DFT code, 2 runs (129 atoms): 2,431 to 2,507 s each on 32 vCPUs (AMD EPYC)."]}